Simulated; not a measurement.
{"formula": "La2InSi2", "space_group": "P4/mbm", "property": "Bader charges", "method": {"name": "r²SCAN, with Bader's analysis of the density", "program": "our DFT code", "known_error": "In our tests on over 100 crystals, our DFT code's and VASP's mean charges of an element differed by 0.01 e in the median, and by about 0.3 e at most, in perchlorates, where our DFT code's match a calculation with all the electrons."}, "notes": ["A Bader charge is not an oxidation state: in a salt it's usually smaller, and in an alloy it also counts how the atoms share the space.", "Our own script averages the atoms' charges, and gives any maximum of the density on a bond between two like atoms of a non-metal or metalloid to those atoms.", "Electrons between the atoms, as in an electride, count as an atom's unless the density has a maximum there."], "caution": "The crystal's structure or ground state is in some doubt; see the notes after the results.", "structure": {"cell": {"a": 7.572, "c": 4.466}, "sites": [["La", "4g", 0.1814, 0.6814, 0], ["In", "2b", 0, 0, 0.5], ["Si", "4h", 0.3899, 0.8899, 0.5]], "relaxed_in": "r²SCAN", "starting_structure": "a calculated one from the Alexandria database"}, "values": {"mean_charges_e": {"La": 1.37, "In": -0.39, "Si": -1.18}, "mean_basin_volumes_Å3": {"La": 23.6, "In": 29.4, "Si": 25.7}}, "ground_state": {"method": "r²SCAN", "program": "our DFT code", "energy_above_hull_meV_per_atom": 16, "magnetic_order": "none"}, "notes_on_the_results": {"notes": ["The remaining notes are on the crystal's structure and ground state.", "The crystal lies 16 meV per atom above another structure of this formula, one from the Materials Project in space group Pbam."]}, "run_times": {"this_property": ["Our DFT code, r²SCAN single point with Bader charges (10 atoms, 350 k-points): 24 s on 4 vCPUs (AMD EPYC)."]}}